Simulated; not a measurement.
{"formula": "WS2", "space_group": "P6_3/mmc", "property": "point defect", "of": {"defect": "Nb on W's site"}, "method": {"name": "HSE06 supercell at one k-point, with the atoms held where r²SCAN+rVV10 left them after a search in PBEsol, and corrected for its size", "program": "VASP 6.6.1, with our DFT code for the band gap and the permittivities, and pydefect 0.10.1 for the correction", "known_error": "Only two deep acceptors' levels were checked, which were 0.06 and 0.13 eV deeper than measured."}, "notes": ["Charges from +1 to −1 were calculated, in a supercell of 54 atoms whose images lie 9.5 Å apart. There, at one mean-value k-point, away from Γ, VASP relaxed eight defect structures with PBEsol, and then, with r²SCAN+rVV10, the best at each charge that the defect held. A relaxation stops, often at its first step in the second functional, once it is predicted to gain under 4 meV more in the first or 8 meV in the second, and that gain is counted. One that runs out of steps may have up to 50 meV left. The size correction (after Kumagai and Oba) uses a static permittivity of 5.2 to 13.2 by axis.", "Where Nb has a partly filled d or f shell, its levels are less sure, since its structures and spins are r²SCAN's, and a hybrid too can misplace such a shell.", "Only the nearest neighbours are listed, so longer bonds may be left out.", "The remaining notes are on the crystal's structure and ground state.", "A crystal with this formula and space group has been made, but this one began from another, predicted structure, and needn't have the same arrangement of atoms.", "The gap in r²SCAN+rVV10 is typically 20 to 30% too narrow, by our tests."], "caution": "Some of these results are doubtful; see the notes after them.", "structure": {"cell": {"a": 3.173, "c": 12.623}, "sites": [["W", "2b", 0, 0, 0.25], ["S", "4f", "1/3", "2/3", 0.1263]], "relaxed_in": "r²SCAN+rVV10", "starting_structure": "a calculated one from the Open Quantum Materials Database"}, "values": {"host_band_gap_eV": 1.66, "stable_charges": [0, -1], "transition_levels": [{"charges": "0/-1", "above_valence_band_eV": null, "below_conduction_band_eV": null}]}, "ground_state": {"method": "r²SCAN+rVV10", "program": "our DFT code", "energy_above_hull_meV_per_atom": 6, "magnetic_order": "none"}, "notes_on_the_results": {"notes": ["VASP then ran HSE06 on three of the defect's structures and on the perfect cell, with the atoms held. Those are the states that were stable in r²SCAN or might become so, and the hybrid hasn't tested any other charge. The valence-band top is the perfect cell's highest level, moved by r²SCAN's step from its k-point to the true top, and the gap of 1.7 eV is HSE06's by our DFT code. These values leave out spin–orbit coupling, which narrows the ground state's gap by 0.06 eV.", "A carrier is widely spread in the hybrid. In so small a cell its exchange with itself and the size correction then make its level too deep, so that isn't settled. In our tests such acceptors came out 0.15 to 0.35 eV deeper than measured.", "As the Fermi level rises through the gap, the defect's charge goes from 0 to −1. (0/−1) isn't settled, and came out 0.24 eV above the valence-band top and 1.42 eV below the conduction-band bottom. No positive state was found to be stable in the gap (though the crossing (+1/0) lies only 0.08 eV inside the valence band).", "Counting from the valence-band top, the study from r²SCAN+rVV10's energies, in the same gap, has (0/−1) shallow, about 0.1 eV from the valence-band top by a hydrogen-like model.", "At a charge of 0, with one unpaired electron, it has 6 S at 2.45 Å, where W had 6 S at 2.41 Å. At a charge of −1, it has 6 S at 2.45 Å, where W had 6 S at 2.41 Å.", "At a charge of 0 a carrier has a wide orbital, which in so small a cell gains up to 0.13 eV too much by exchange with itself, so it may be bound that much less.", "The remaining notes are on the crystal's structure and ground state.", "The crystal lies 6 meV per atom above another structure of this formula, a measured one (COD 9012191) in space group P6_3/mmc too but with its atoms arranged differently."]}, "run_times": {"this_property": ["Our DFT code, r²SCAN single point, 2 runs (6 atoms): 3 s (98 k-points) and 4 s (432 k-points) on 4 vCPUs (AMD EPYC).", "Our DFT code, r²SCAN single point with band energies, 4 runs (6 atoms): from 3 s (98 k-points, bands at 14 k-points) to 6 s (243 k-points, bands at 4 k-points) on 4 vCPUs (AMD EPYC), summing to 19 s.", "Our DFT code, HSE06 single point with band energies (6 atoms, 243 k-points, bands at 4 k-points): 52 s on 16 vCPUs (AMD EPYC).", "Our DFT code, r²SCAN DFPT Γ-point phonons, permittivity and Born charges with their ground state (6 atoms, 243 k-points, further k-points of its own for the field's response): 17 s on 16 vCPUs (AMD EPYC).", "pydefect, finite-size charge corrections, 10 runs: 2 to 3 s each on 4 vCPUs, summing to 28 s.", "Its runs, timed or not, include those on the perfect crystal, and the semilocal search for the defect's structures."]}}